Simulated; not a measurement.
{"formula": "Mg5Pt4Au", "space_group": "P4/mmm", "property": "electric field gradients and quadrupole couplings", "method": {"name": "r²SCAN", "program": "dft", "known_error": "These runs use's own PAW data, which differ from the ground state's."}, "notes": ["The gradients are for atoms at rest. Vzz is the tensor's principal value of largest size. A coupling is the size of eQVzz/h, for the isotope's tabulated quadrupole moment Q (Stone, IAEA, INDC(NDS)-0833, 2021). A site's number counts its element's sites in the structure's order.", "Spin–orbit coupling is left out, which can move the gradients at and beside Pt and Au. In our tests it moved some heavy elements' by next to nothing, and Bi's in Bi₂Se₃ by over half."], "structure": {"cell": {"a": 3.009, "c": 17.495}, "sites": [["Mg", "1a", 0, 0, 0], ["Mg", "2g", 0, 0, 0.1959], ["Mg", "2g", 0, 0, 0.3912], ["Pt", "2h", 0.5, 0.5, 0.0982], ["Pt", "2h", 0.5, 0.5, 0.2951], ["Au", "1d", 0.5, 0.5, 0.5]], "relaxed_in": "r²SCAN", "starting_structure": "a calculated one from the Alexandria database"}, "values": {"sites": {"Mg1": {"Vzz_1e21_V_per_m2": -0.53, "asymmetry": 0.0, "isotope": "25Mg", "quadrupole_coupling_size_MHz": 2.55, "highest_NQR_line_MHz": 0.766}, "Mg2": {"Vzz_1e21_V_per_m2": -0.51, "asymmetry": 0.0, "isotope": "25Mg", "quadrupole_coupling_size_MHz": 2.43, "highest_NQR_line_MHz": 0.729}, "Mg3": {"Vzz_1e21_V_per_m2": -0.18, "asymmetry": 0.0, "isotope": "25Mg", "quadrupole_coupling_size_MHz": 0.887, "highest_NQR_line_MHz": 0.266}, "Pt1": {"Vzz_1e21_V_per_m2": 16.1, "asymmetry": 0.0}, "Pt2": {"Vzz_1e21_V_per_m2": 16.0, "asymmetry": 0.0}, "Au": {"Vzz_1e21_V_per_m2": 10.1, "asymmetry": 0.0, "Vzz_axis": "along c", "isotope": "197Au", "quadrupole_coupling_size_MHz": 133, "highest_NQR_line_MHz": 66.5}}}, "ground_state": {"method": "r²SCAN", "program": "dft", "energy_above_hull_meV_per_atom": 5, "magnetic_order": "none"}, "notes_on_the_results": {"notes": ["By Löwdin's projections in the DFT code, Au's d orbitals hold 9.82 electrons, and dxy + dx²−y² − (dxz + dyz)/2 − dz² is −0.01, with z along the axis of Vzz. These counts move charge from anions to cations, so they compare only between sites with like neighbours, and to about 0.03 electron. A positive imbalance makes Vzz more positive, but uneven p orbitals, which aren't counted, often outweigh it.", "The gradient at Pt1 and Pt2 is what is left of large parts that cancel.", "The gradient at Au is less sure than the known error says. Those of linear gold(I) were 11 to 38% too small, and those of square-planar gold(III) up to 1.9 mm/s off, most of all where the measured one is near zero.", "At Mg1, Mg2, Mg3, Pt1 and Pt2, a coarser mesh of k-points may change the gradient by up to a quarter, or by 0.04 × 10²¹ V/m² where it is small.", "We haven't compared a gradient at Pt1 and Pt2 with measurement, so the known error doesn't cover it."]}, "run_times": {"this_property": ["r²SCAN single point with electric field gradients (10 atoms, 2,646 k-points): 99 s on 4 vCPUs (Intel Xeon).", "r²SCAN single point with electric field gradients on a coarser k-mesh as a check (10 atoms, 1,350 k-points): 54 s on 4 vCPUs (Intel Xeon).", "r²SCAN single point (10 atoms, 512 k-points): 21 s on 4 vCPUs (AMD EPYC).", "Together these used 12 vCPU-minutes."]}}